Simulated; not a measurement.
{"formula": "YZrSb", "space_group": "I4/mmm", "property": "Mössbauer parameters", "of": {"nucleus": "121Sb"}, "method": {"name": "r²SCAN+rVV10", "program": "dft", "known_error": "In our tests its isomer shifts missed 16 measured ones by 0.5 mm/s on average, and its quadrupole couplings missed 83 measured ones of various elements, three of them Sb's, by 10% in the median."}, "notes": ["The parameters are for atoms at rest. The coupling is eQVzz, for a tabulated quadrupole moment Q of −543 mb (Stone, IAEA, INDC(NDS)-0833, 2021).", "The hyperfine field rests on the calculated magnetic order, leaves out its orbital and dipolar parts, and isn't given as a value. At Sb in Pd₂MnSb it was 15% too large (Phys. Rev. C 13, OSTI 7362589).", "The isomer shift is against InSb, from the density at the nucleus by a straight line that is fitted to measured shifts. In our tests that line put InSb itself at +0.47 mm/s, and not at zero. How well it ranks similar crystals hasn't been tested.", "Spin–orbit coupling is left out, which can move the gradients at and beside Sb. In our tests it moved some heavy elements' by next to nothing, and Bi's in Bi₂Se₃ by over half.", "The gradients are those of the magnetic state, whose order, uneven filling of the orbitals or slight distortion can give a site a gradient or an asymmetry that the structure's symmetry forbids.", "The remaining notes are on the crystal's structure and ground state.", "A real form can lie above another if it is made at high pressure or temperature. DFT can also misrank two forms, as r²SCAN puts rutile above anatase, and hcp Co above bcc."], "caution": "The crystal's structure or ground state is in some doubt; see the notes after the results.", "values": {"sites": {"Sb": {"isomer_shift_mm_per_s": 2.13, "quadrupole_coupling_mm_per_s": -1.0, "Vzz_1e21_V_per_m2": 2.29, "asymmetry": 0, "Vzz_axis": "along c (towards a neighbouring Y)", "contact_hyperfine_field_T": null}}}, "structure": {"cell": {"a": 4.261, "c": 16.619}, "sites": [["Y", "4e", 0, 0, 0.177], ["Zr", "4c", 0, 0.5, 0], ["Sb", "4e", 0, 0, 0.3676]], "relaxed_in": "r²SCAN+rVV10", "starting_structure": "a calculated one from the Materials Project"}, "ground_state": {"method": "r²SCAN+rVV10", "program": "dft", "energy_above_hull_meV_per_atom": 14, "magnetic_order": "ferromagnetic", "kind_of_order_is_decided_in_this_method": false}, "notes_on_the_results": {"notes": ["At Sb the calculation gives a contact hyperfine field of −1.3 T, counted as positive along the crystal's net spin moment.", "By Löwdin's projections, Sb's valence shell holds 1.46 s and 3.85 p electrons, of which the p orbital along the axis of Vzz holds 1.28 electrons, and the two across it 1.28 each on average. These counts move charge from anions to cations, so they compare only between sites with like neighbours, and to about 0.03 electron. So small an imbalance says little about the gradient. In a few test crystals an s electron was worth about −19 mm/s of shift, and a p electron +1.", "The remaining notes are on the crystal's structure and ground state.", "The crystal lies 14 meV per atom above another structure of this formula, one from OQMD in space group P4/nmm.", "The magnetic order is undecided, since the lowest states are too close to rank with confidence. DFT often gives a metal weak moments that the real one lacks, so this one's may not be real."]}, "run_times": {"this_property": ["r²SCAN+rVV10 single point with electric field gradients, 2 runs (6 atoms, spin-polarised): 48 s (1,600 k-points) and 61 s (2,700 k-points) on 16 vCPUs.", "r²SCAN+rVV10 single point (6 atoms, 576 k-points, spin-polarised): 61 s on 4 vCPUs (AMD EPYC).", "Together these used 33 vCPU-minutes."]}}